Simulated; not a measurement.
{"film": "Mo", "face": "Mo(321)", "precursor": "Mo(PhEt)2", "co_reactants": ["CH3OH"], "abbreviations": {"PhEt": "ethylbenzene, C8H10"}, "about": "A calculated cycle of thermal atomic layer deposition (ALD), in growth on one face of the film itself, so it says nothing of nucleation on another material. Its values are calculated, and use a measurement only where they say so. The precursor and the process may never have been tried, and volatility wasn't calculated. * marks an adsorbed species, (g) a gas and (s) a solid. Formulas show which atoms are joined, and no multiple bonds.", "caveat": "In rev-vdW-DF2's tests of this slab with Cl, CO and an adatom, a finer k-mesh than the energies' moved an energy of adsorption by up to 0.02 eV (0.9%), a wider cell (where the site was the same) by 0.010 eV (0.5%), and more held layers by 0.007 eV (0.4%), where the percentages are of those energies' mean size.", "series": ["Thermal ALD on Mo(321) with CH3OH, in which the metal's precursor changes", "Thermal ALD on Mo(321) from Mo(PhEt)2, in which the co-reactant changes", "Thermal ALD from Mo(PhEt)2 and CH3OH, in which the film or its face changes"], "conditions": "Mo(PhEt)2 at 10 Pa for 2 s, then CH3OH at 100 Pa for 10 s, each followed by 5 s in vacuum.", "method": {"slab": "The slab was cut from the crystal at rev-vdW-DF2's lattice (a = 3.149 Å), and is 8.2 Å thick, with its lowest 45% of atoms held. It has narrow (110) terraces, between close-packed steps.", "dft": "Plane-wave PAW DFT in our DFT code. Each adsorbed fragment and each step was calculated alone on a slab about 11 to 14 Å wide. Learned potentials proposed poses and paths, and rev-vdW-DF2 gave the structures and the adsorbates' harmonic vibrations. r²SCAN+rVV10, optB88-vdW and RPBE are single points on those. optB88-vdW is close kin to rev-vdW-DF2, so their agreement shows little. RPBE has no dispersion, and can leave a molecule unbound on those structures, which acts as a false barrier to its landing, so its kinetics means little for bulky precursors.", "network": "The steps were listed by rule: the loss of each ligand, the scissions of small fragments, chosen transfers of H and of ligands, and the ways to volatile products. A step outside that list may be faster. A metal complex or silane that any of our cycles doses is taken only in the pose in which it lands, even where a step makes it on the face. Some have a form that is lower by 0.2 to about 2 eV, so such a step can be far too slow. A larger ligand breaks down only by the one or two routes that a rough search with the learned potential PET-MAD found easiest, and takes H in one order. That choice matters: for one Ru precursor, adding other cycles' carbon fragments cut the growth 7 to 600 times, and the precursor's own deposition thousands of times.", "rates": "Harmonic transition-state theory, on the adsorbates' own modes less a saddle's lowest, with those under 50 cm⁻¹ raised to that, and ideal gases with their full entropy. There's no tunnelling, and equivalent paths count once. Diffusion and a molecule's landing in its adsorbed state are assumed to have no barrier. An atom joins or leaves a solid, with no barrier, as a bare adatom. On a flat face a lone one usually lies well above the solid, so the last ligand may leave more easily at a real step or island. A metal atom can also do so with one of the face's O, as at a kink, and in a further run with one halogen. Either can give etching, which may or may not be real. Where DFT's layers of a compound film's own elements, or of Al or Zn, gather into islands, atoms also pass straight between those and the solids, which can speed etching as well as growth, though a step's values are a lone adatom's. Other atoms first have to leave theirs.", "simulation": "Our own mean-field rate equations, with 15 sites a nm² and nothing fitted to measurements, ran from the clean face for up to 100 cycles. Residues can go on building up for thousands, so even a growth that isn't marked as still changing may later fall, or stop. By-products never return, one with a metal, Si or B but no C or H leaves no faster than its vapour pressure in that functional allows (where it isn't also a reactant, and the calculated solids and 100 Pa of O2 can make it up; RPBE's is often many powers of ten above the others', and can give false etching), and the face keeps its structure. In a cycle, residues stay on top and block the face, and a solid that their chemical potentials favour is only noted. The precursor was also run by itself, on the steps that all its cycles on this face share, and once more with its metal's carbides, nitrides, oxides and phosphides free to grow and one atomic layer of the film within reach. Any carbon of its own can also become graphite, with no barrier, in a third such run, and in no other. In those three its own O, and its N except on a nitride, are crowded as its other fragments are. No other solid has a surface of its own, so the model can miss the growth of an oxide that ends a real window. The cycles ended sooner only where they repeated exactly, or were very slow to integrate. Any others are marked as still changing if their deposit varied by over 5% plus 0.005 atoms a nm² in the last 30, unless they swing. A swing's mean can depend on the time steps. Bare foreign adatoms that are under 1e-20 a site name no solid, unless the face also holds islands of them, or bare carbon chains.", "crowding": "A fragment's binding weakens as in DFT's layers of it, or of one with the same two or more atoms other than H, and steeply beyond the densest, which a small cell can make too sharp for a large ligand. Any other, and NH3, is raised by the layer's spreading pressure times its van der Waals footprint, and if it's volatile by at most its binding. Any attraction in DFT's layers is left out, unless single atoms gather into islands. A gas with a calculated vapour pressure counts as volatile above 1e-4 Pa, a sharp switch that can itself start or stop the growth. Only this cycle's own layers lend their curves, so another cycle on this face may crowd the same fragment differently. A molecule that may lie on top of the layer takes almost no room, so one that evaporates slowly can pile up past a layer. A metal complex's saddle is raised as its reactants are, and any other by the mean of its two sides. There are no hydrogen bonds between unlike species, so NH3 and H2O are hindered too much. In 5678 of our rev-vdW-DF2 calculations of a fragment or a saddle in a layer of another, made after this rule was chosen, the mean rise was 0.52 eV, and 0.80 eV by this rule, whose mean error was 0.50 eV (77% of the rises' mean size). 40% of those layers were of O, CO, Cl or F, and 75% on pure metals. A full layer can jam, since a step's products need their whole size in it, which can give a false lack of growth. Growth can be very sensitive to those sizes: making one residue 7% smaller cut one cycle's a hundredfold, and giving fragments that differ only in H their own sizes, in place of one, moved some onsets by over 200 K, in several functionals alike. The model also assumes that H crowds only H, that bare metal atoms crowd only each other, that a co-reactant's own O, N, halogen, Si, B, Al or Zn species crowd only each other (but for O beside a halide or oxide precursor), and that all the rest crowd each other. In DFT's layers those groups do crowd each other. The assumption stands in for a real layer's defects and for reactions on top of it, so the groups' amounts can add up to more than a real face holds. One further run has a single group. Where a layer was calculated in two cells, and its lone fragment binds more strongly in the wider one than in the narrower, that gain is left out, as is any smaller repulsion."}, "checks_against_measurements": ["This model missed our pass mark against published processes (70% of each outcome right, and temperatures within 50 K, better than guessing their median and 75% in order). So did an earlier version, whose cases guided its changes. It ran at its own doses, on flat faces, and is fitted to no case, but wasn't built blind to any. Growth counted, self-limited or not, at any temperature that the paper tried, unless one foreign solid stayed favoured. The figures are rev-vdW-DF2's. Its new cases are too few for a pass. Of 6 processes that grew the metal, it grew it in 3, but all of those are just old cases with one more dose. In 6 that grew an oxide or a nitride, it grew no metal, but nothing else either. For 7 precursors, its temperatures of decomposition were a mean 219 K from the published ones (42% of the absolute temperature; +162 K with its sign), or 120 K (23%; +40 K) if their carbon can become graphite, against 85 K for guessing their median. Many of the published ones are only upper bounds, and one is disputed. On the old cases, which are no test of the changes, it grew the metal in 19 of the 24 that did (RPBE in 4, and rev-vdW-DF2 in 2 if every adsorbate crowds every other), and wrongly in 3 of the 11 that didn't. It was off by 78 K (16%; +58 K) in 18 lowest reported temperatures of growth, against 47 K for guessing, and by 267 K (50%; +255 K) in 8 of decomposition, or 126 K (24%; +37 K) with graphite, against 86 K. Temperatures outside 50 to 650 °C count as those ends, and without graphite 9 of the 15 precursors didn't decompose below 650 °C. Most of the processes that grew the metal burn the ligands of Ru, Rh or Ir, and none confirms the model's growth from a chloride, or of a silicide or an aluminide.", "Against the tabulated enthalpies of 26 whole reactions of 12 precursors (halides, carbonyls and RuO₄), for each molecule of precursor, the mean absolute error was 1.57 eV (47% of the mean size) in rev-vdW-DF2, 1.59 (47%) in r²SCAN+rVV10, 1.94 (57%) in optB88-vdW and 1.76 (52%) in RPBE. Every one was too far uphill in every method, so the methods' spread doesn't show this error. VASP repeated three of them in all but RPBE, and was a further 0.05 to 0.36 eV uphill (2% to 13% of the error). In rev-vdW-DF2, 93 differences between them of over 0.3 eV (5.1 on average) were 15% off, and 95% had the right sign. So rev-vdW-DF2 missed our pass mark (0.5 eV and 15%). For 3 that burn two precursors' ligands, the mean absolute error was 5.53 eV (8.9% of the mean size) in rev-vdW-DF2, 4.46 (7.1%) in r²SCAN+rVV10, 5.67 (9.1%) in optB88-vdW and 4.88 (7.8%) in RPBE. So rev-vdW-DF2 missed our pass mark (the same).", "Against 15 barriers of small molecules on Ru, Rh, Ir and NiAl, derived from measurements (three are those of functionals that match molecular beams, one of them RPBE), the mean absolute error was 0.41 eV (46% of the mean size) in rev-vdW-DF2, 0.50 (55%) in r²SCAN+rVV10, 0.35 (39%) in optB88-vdW and 0.16 (18%) in RPBE. On average rev-vdW-DF2 put the 7 from the gas 0.56 eV (77%) too low, the 5 splittings on the surface 0.29 eV (31%) too low and the 3 recombinations 0.28 eV (22%) too high. In rev-vdW-DF2, 29 differences between them of over 0.2 eV (0.87 on average) were 58% off, and 86% had the right sign. So rev-vdW-DF2 missed our pass mark (0.2 eV and 25%, with differences under 50% off and 85% right in sign). RPBE met it. Trends between faces are barely tested. No measured case had a halogen, a precursor or a large ligand, or was on Mo or a silicide.", "Against 9 binding energies of H, O and small molecules on Ru, Rh and Ir, derived from measurements, the mean absolute error was 0.33 eV (29% of the mean size) in rev-vdW-DF2, 0.49 (43%) in r²SCAN+rVV10, 0.33 (29%) in optB88-vdW and 0.29 (25%) in RPBE. In rev-vdW-DF2, all of them were too strong. RPBE's error is mostly that of NH₃ and two alkanes, which it binds too weakly or not at all. In rev-vdW-DF2, 7 differences between them of over 0.2 eV (0.61 on average) were 25% off, and 100% had the right sign. So rev-vdW-DF2 missed our pass mark (0.2 eV and 25%, with differences under 50% off and 85% right in sign). Trends between faces are barely tested. No measured case had a halogen, a precursor or a large ligand, or was on Mo or a compound."], "this_network": {"fragments": 57, "steps": {"with a saddle": 76, "with no saddle on their lowest proposed path": 3, "with an estimated top": 1}, "layers": 11}, "how_steps_are_given": "Each functional's list is the reaction energy and the barrier (electronic, in eV), and log10 of the rate constant per second at 200, 300 and 400 °C. All are for the bare face, and count from reactants that lie apart, so crowding changes them. A rate is the constant times each reactant's coverage, and a landing's is for one site at its dose's pressure. The bonds and the prefactor are rev-vdW-DF2's, and the prefactor goes with the electronic barrier at 300 °C. The lists of fastest steps rank only scissions, chosen transfers and desorption, and not additions or most other reverse steps, which may be faster.", "cycle": {"simulation": "rev-vdW-DF2's at 625 °C", "outcome": "self-limited growth, with solid MoC favoured", "its last cycle's balance for each Mo atom, to two figures, without traces but with side reactions, which an endless supply of gas can make huge": "Mo(PhEt)2(g) + 71 CH3OH(g) → Mo(s) + 0.54 PhEt(g) + 1.5 cyclo[C(CHCH2)CHCHCHCHCH](g) + 6.9 HCHO(g) + 64 CO(g) + 140 H2(g) + 0.049 CH3(g)", "route": "One closed route along that cycle's net flows, for one unit of Mo. Others run beside it, so its net reaction needn't be the balance. On balance this route takes up no CH3OH.", "net": {"reaction": "Mo(PhEt)2(g) → Mo(s) + 2 cyclo[C(CHCH2)CHCHCHCHCH](g) + 2 H2(g)", "electronic energy, and free energy at 200, 300 and 400 °C with each gas at 1 bar, in eV": {"rev-vdW-DF2": [1.46, -1.24, -1.72, -2.19], "r²SCAN+rVV10": [1.77, -0.93, -1.41, -1.88], "optB88-vdW": [1.3, -1.4, -2.35], "RPBE": [0.83, -1.88, -2.35, -2.82]}, "by_other_methods": {"about": "Enthalpy at 298 K, partly from measurement. The gases and the solid's free atoms are in each method, in Gaussians, with rev-vdW-DF2's vibrations. The atoms condense by their elements' measured enthalpies of sublimation (CRC Handbook, 2000), and a compound forms from its elements in rev-vdW-DF2. It has no spin–orbit coupling, whose lowering of a heavy atom would put deposition further downhill. No rate or simulation uses it. Against the tabulated enthalpies of 12 reductions of gaseous halides and oxides by H₂, the mean absolute error was 0.46 eV (20% of the mean size) in ωB97M-V, 0.55 (23%) in ωB97M(2) and 0.35 (15%) in CCSD(T). So ωB97M-V missed our pass mark (0.5 eV and 15%). On the 26 reactions by which the slabs' methods were checked, the mean absolute error was 0.72 eV (21% of the mean size) in ωB97M-V, 0.85 (25%) in ωB97M(2) and 0.32 (9.4%) in CCSD(T). On the 3 that burn ligands, the mean absolute error was 1.68 eV (2.7% of the mean size) in ωB97M-V, 1.68 (2.7%) in ωB97M(2) and 0.32 (2.1%) in CCSD(T) (on the 1 that gave a value). No scored case had Rh or Ir.", "enthalpy_at_25_°C_eV": {"CCSD(T)": 1.08, "ωB97M-V": 0.65, "ωB97M(2)": 1.57}}}, "doses": [{"dose": "Mo(PhEt)2", "sum": "Mo(PhEt)2(g) → Mo(s) + 2 cyclo[C(CHCH2)CHCHCHCHCH](g) + 2 H2(g)", "steps": [{"step": "Mo(PhEt)2(g) → Mo(PhEt)2*", "rev-vdW-DF2": [-5.75, 0.0, 3.7, 3.6, 3.6], "r²SCAN+rVV10": [-6.38, 0.0, 3.7, 3.6, 3.6], "optB88-vdW": [-5.53, 0.0, 3.7, 3.6, 3.6], "RPBE": [-2.89, 0.0, 3.7, 3.6, 3.6]}, {"step": "Mo(PhEt)2* → Mo(cyclo[C(CHCH3)CHCHCHCHCH])(PhEt)* + H*", "rev-vdW-DF2": [-0.76, 0.42, 9.4, 9.9, 10.3], "r²SCAN+rVV10": [-0.94, 0.43, 9.2, 9.8, 10.2], "optB88-vdW": [-0.68, 0.51, 8.4, 9.1, 9.6], "RPBE": [-0.1, 0.77, 5.7, 6.8, 7.7], "bonds_at_the_saddle": "C–H 1.57 Å", "log10_prefactor": 13.6}, {"step": "Mo(cyclo[C(CHCH3)CHCHCHCHCH])(PhEt)* → Mo(PhEt)* + cyclo[C(CHCH3)CHCHCHCHCH]*", "note": "Its top isn't a converged saddle, but is held where a learned potential's was.", "rev-vdW-DF2": [-0.65, -6.1, -2.7, -0.2], "r²SCAN+rVV10": [-0.71, 1.96, -7.0, -3.4, -0.9], "optB88-vdW": [-0.6, 1.79, -5.3, -1.9, 0.4], "RPBE": [-0.79, 1.77, -5.1, -1.8, 0.5], "log10_prefactor": 13.8}, {"step": "Mo(PhEt)* → Mo(cyclo[C(CHCH3)CHCHCHCHCH])* + H*", "rev-vdW-DF2": [-0.58, 0.34, 10.0, 10.6, 11.0], "r²SCAN+rVV10": [-0.63, 0.43, 9.1, 9.8, 10.4], "optB88-vdW": [-0.69, 0.27, 10.7, 11.2, 11.5], "RPBE": [-0.88, 0.1, 12.5, 12.7, 12.8], "bonds_at_the_saddle": "C–H 1.49 Å", "log10_prefactor": 13.6}, {"step": "Mo(cyclo[C(CHCH3)CHCHCHCHCH])* → Mo* + cyclo[C(CHCH3)CHCHCHCHCH]*", "note": "Its lowest proposed path had no saddle. Any further barrier is the height of a pose on that path over the lowest one.", "rev-vdW-DF2": [-0.19, 10.9, 11.2, 11.4], "r²SCAN+rVV10": [-0.25, 0.2, 11.1, 11.4, 11.6], "optB88-vdW": [-0.11, 0.29, 10.2, 10.6, 10.9], "RPBE": [0.05, 0.45, 8.4, 9.2, 9.7], "log10_prefactor": 13.1}, {"step": "cyclo[C(CHCH3)CHCHCHCHCH]* → cyclo[C(CHCH2)CHCHCHCHCH]* + H*", "times": "2", "rev-vdW-DF2": [-0.49, 0.36, 10.1, 10.5, 10.9], "r²SCAN+rVV10": [-0.61, 0.34, 10.3, 10.7, 11.0], "optB88-vdW": [-0.43, 0.42, 9.4, 10.0, 10.4], "RPBE": [-0.31, 0.41, 9.5, 10.1, 10.5], "bonds_at_the_saddle": "C–H 1.48 Å", "log10_prefactor": 13.7}, {"step": "cyclo[C(CHCH2)CHCHCHCHCH]* → cyclo[C(CHCH2)CHCHCHCHCH](g)", "times": "2", "rev-vdW-DF2": [3.92, 3.92, -22.8, -15.4, -10.2], "r²SCAN+rVV10": [4.44, 4.44, -28.4, -20.0, -14.1], "optB88-vdW": [3.63, 3.63, -19.6, -12.8, -8.0], "RPBE": [1.91, 1.91, -1.4, 2.3, 4.9], "log10_prefactor": 19.1}, {"step": "2 H* → H2*", "times": "2", "rev-vdW-DF2": [1.09, 1.13, 1.6, 3.8, 5.3], "r²SCAN+rVV10": [1.22, 1.23, 0.1, 2.6, 4.3], "optB88-vdW": [1.1, 1.15, 1.4, 3.6, 5.1], "RPBE": [1.1, 1.13, 1.5, 3.7, 5.2], "bonds_at_the_saddle": "H–H 1.11 Å", "log10_prefactor": 13.7}, {"step": "H2* → H2(g)", "times": "2", "rev-vdW-DF2": [0.44, 0.44, 10.3, 11.0, 11.5], "r²SCAN+rVV10": [0.57, 0.57, 8.9, 9.9, 10.5], "optB88-vdW": [0.41, 0.41, 10.6, 11.3, 11.8], "RPBE": [0.27, 0.27, 12.1, 12.5, 12.8], "log10_prefactor": 14.9}, {"step": "Mo* → Mo(s)", "reaction_energy_eV": {"rev-vdW-DF2": -0.52, "r²SCAN+rVV10": -0.58, "optB88-vdW": -0.5, "RPBE": -0.5}}]}]}, "competing_reactions": {"fastest_steps_of_each_reactant_and_ligand": {"Mo(PhEt)2*": [{"step": "Mo(PhEt)2* → Mo(PhEt)* + PhEt*", "rev-vdW-DF2": [-0.47, 0.33, 9.3, 10.0, 10.4], "r²SCAN+rVV10": [-0.58, 0.38, 8.8, 9.6, 10.1], "optB88-vdW": [-0.36, 0.26, 10.0, 10.6, 10.9], "RPBE": [-0.09, 0.27, 9.9, 10.5, 10.9], "bonds_at_the_saddle": "Mo–C 3.25 Å", "log10_prefactor": 12.9}, {"step": "Mo(PhEt)2* → Mo(cyclo[C(CHCH3)CHCHCHCHCH])(PhEt)* + H*", "values": "as above"}, {"step": "Mo(PhEt)2* → Mo(PhEt)2(g)", "rev-vdW-DF2": [5.75, 5.75, -44.2, -33.4, -25.8], "r²SCAN+rVV10": [6.38, 6.38, -50.9, -38.9, -30.5], "optB88-vdW": [5.53, 5.53, -41.9, -31.5, -24.2], "RPBE": [2.89, 2.89, -13.7, -8.2, -4.4], "log10_prefactor": 17.2}], "CH3OH*": [{"step": "CH3OH* → CH3O* + H*", "rev-vdW-DF2": [-1.73, 0.3, 11.7, 11.9, 12.1], "r²SCAN+rVV10": [0.37, 11.0, 11.3, 11.6], "optB88-vdW": [-1.78, 0.32, 11.5, 11.8, 12.0], "RPBE": [-1.7, 0.43, 10.3, 10.8, 11.2], "bonds_at_the_saddle": "O–H 1.30 Å", "log10_prefactor": 14.6}, {"step": "CH3OH* → CH3* + OH*", "rev-vdW-DF2": [-2.3, 0.79, 6.3, 7.7, 8.6], "r²SCAN+rVV10": [-2.55, 0.77, 6.6, 7.8, 8.8], "optB88-vdW": [-2.31, 0.72, 7.0, 8.2, 9.1], "RPBE": [-2.26, 0.74, 6.8, 8.1, 9.0], "bonds_at_the_saddle": "C–O 2.04 Å", "log10_prefactor": 14.6}, {"step": "CH3OH* → CH2OH* + H*", "rev-vdW-DF2": [-0.6, 0.67, 6.7, 7.6, 8.3], "r²SCAN+rVV10": [-0.74, 0.69, 6.4, 7.4, 8.1], "optB88-vdW": [-0.57, 0.75, 5.8, 6.9, 7.7], "RPBE": [-0.54, 0.83, 4.9, 6.1, 7.0], "bonds_at_the_saddle": "C–H 1.49 Å", "log10_prefactor": 13.5}, {"step": "CH3OH* → CH3OH(g)", "rev-vdW-DF2": [1.04, 1.04, 5.8, 7.6, 8.8], "r²SCAN+rVV10": [1.2, 1.2, 4.1, 6.2, 7.6], "optB88-vdW": [1.05, 1.05, 5.7, 7.5, 8.7], "RPBE": [0.45, 0.45, 12.0, 12.7, 13.1], "log10_prefactor": 16.7}], "PhEt*": [{"step": "PhEt* → cyclo[C(CHCH3)CHCHCHCHCH]* + H*", "rev-vdW-DF2": [-0.94, 0.18, 11.9, 12.1, 12.3], "r²SCAN+rVV10": [-1.07, 0.19, 11.8, 12.0, 12.2], "optB88-vdW": [-0.92, 0.19, 11.9, 12.1, 12.2], "RPBE": [-0.8, 0.29, 10.8, 11.2, 11.5], "bonds_at_the_saddle": "C–H 1.44 Å", "log10_prefactor": 13.7}, {"step": "PhEt* → PhEt(g)", "rev-vdW-DF2": [2.62, 2.62, -10.0, -5.0, -1.6], "r²SCAN+rVV10": [3.01, 3.01, -14.1, -8.4, -4.5], "optB88-vdW": [2.41, 2.41, -7.8, -3.2, 0.0], "RPBE": [0.84, 0.84, 9.0, 10.7, 11.8], "log10_prefactor": 18.0}]}, "the_precursor_alone": {"about": "One dose and purge of the precursor on the clean face at 400 °C, in rev-vdW-DF2's simulation.", "gases_given_off_less_taken_up_per_nm2": {"H2(g)": 7.8, "Mo(PhEt)2(g)": -0.78}, "left_on_each_nm2": {"C2*": 5.0, "C*": 2.4}, "one_of_its_routes": "Mo(PhEt)2(g) → Mo(s) + 10 H2(g) + 8 C2*", "steps": [{"step": "Mo(PhEt)2(g) → Mo(PhEt)2*", "values": "as above"}, {"step": "Mo(PhEt)2* → Mo(PhEt)* + PhEt*", "values": "as above"}, {"step": "Mo(PhEt)* → Mo(cyclo[C(CHCH3)CHCHCHCHCH])* + H*", "values": "as above"}, {"step": "Mo(cyclo[C(CHCH3)CHCHCHCHCH])* → Mo* + cyclo[C(CHCH3)CHCHCHCHCH]*", "values": "as above"}, {"step": "PhEt* → cyclo[C(CHCH3)CHCHCHCHCH]* + H*", "values": "as above"}, {"step": "cyclo[C(CHCH3)CHCHCHCHCH]* → cyclo[C(CHCH2)CHCHCHCHCH]* + H*", "times": "2", "values": "as above"}, {"step": "cyclo[C(CHCH2)CHCHCHCHCH]* → cyclo[C(CHCH)CHCHCHCHCH]* + H*", "times": "2", "rev-vdW-DF2": [-0.24, 0.84, 6.2, 7.5, 8.4], "r²SCAN+rVV10": [-0.31, 0.88, 5.8, 7.2, 8.1], "optB88-vdW": [-0.19, 0.97, 4.9, 6.4, 7.4], "RPBE": [-0.16, 1.17, 2.8, 4.6, 5.9], "bonds_at_the_saddle": "C–H 1.72 Å", "log10_prefactor": 14.9}, {"step": "cyclo[C(CHCH)CHCHCHCHCH]* → cyclo[C(CHCH)CCHCHCHCH]* + H*", "times": "2", "rev-vdW-DF2": [-0.2, 0.78, 6.3, 7.4, 8.2], "r²SCAN+rVV10": [-0.21, 0.84, 5.6, 6.9, 7.8], "optB88-vdW": [-0.09, 0.94, 4.6, 6.0, 7.0], "RPBE": [0.13, 1.14, 2.4, 4.3, 5.6], "bonds_at_the_saddle": "C–H 1.62 Å", "log10_prefactor": 14.3}, {"step": "cyclo[C(CHCH)CCHCHCHCH]* → cyclo[C(CHCH)CCCHCHCH]* + H*", "times": "2", "rev-vdW-DF2": [-0.97, 0.15, 12.4, 12.6, 12.7], "r²SCAN+rVV10": [-1.05, 0.16, 12.4, 12.5, 12.7], "optB88-vdW": [-0.99, 0.18, 12.1, 12.3, 12.5], "RPBE": [-1.05, 0.16, 12.4, 12.6, 12.7], "bonds_at_the_saddle": "C–H 1.44 Å", "log10_prefactor": 13.9}, {"step": "cyclo[C(CHCH)CCCHCHCH]* → cyclo[C(CHC)CCCHCHCH]* + H*", "times": "2", "rev-vdW-DF2": [-0.5, 0.44, 9.8, 10.4, 10.9], "r²SCAN+rVV10": [-0.57, 0.49, 9.3, 10.0, 10.6], "optB88-vdW": [-0.52, 0.46, 9.6, 10.3, 10.8], "RPBE": [-0.54, 0.47, 9.5, 10.2, 10.7], "bonds_at_the_saddle": "C–H 1.68 Å", "log10_prefactor": 14.3}, {"step": "cyclo[C(CHC)CCCHCHCH]* → cyclo[C(CC)CCCHCHCH]* + H*", "times": "2", "rev-vdW-DF2": [-0.19, 1.03, 3.6, 5.3, 6.5], "r²SCAN+rVV10": [-0.28, 1.06, 3.2, 5.0, 6.2], "optB88-vdW": [-0.2, 1.04, 3.4, 5.2, 6.4], "RPBE": [-0.18, 1.07, 3.0, 4.9, 6.1], "bonds_at_the_saddle": "C–H 1.68 Å", "log10_prefactor": 14.3}, {"step": "cyclo[C(CC)CCCHCHCH]* → CCHCHCHC(C)CC*", "times": "2", "rev-vdW-DF2": [0.15, 0.88, 4.9, 6.4, 7.5], "r²SCAN+rVV10": [0.03, 0.86, 5.1, 6.6, 7.7], "optB88-vdW": [0.21, 0.97, 4.0, 5.7, 6.9], "RPBE": [0.88, 4.9, 6.4, 7.5], "bonds_at_the_saddle": "C–C 2.07 Å", "log10_prefactor": 14.2}, {"step": "CCHCHCHC(C)CC* → CCHCHCHCC* + C2*", "times": "2", "rev-vdW-DF2": [-0.79, 0.34, 9.9, 10.5, 11.0], "r²SCAN+rVV10": [-0.86, 0.36, 9.7, 10.3, 10.8], "optB88-vdW": [-0.79, 0.35, 9.8, 10.4, 10.9], "RPBE": [-0.87, 0.34, 9.8, 10.5, 10.9], "bonds_at_the_saddle": "C–C 1.95 Å", "log10_prefactor": 13.5}, {"step": "CCHCHCHCC* → CCCHCHCC* + H*", "times": "2", "rev-vdW-DF2": [-0.13, 0.95, 4.9, 6.4, 7.4], "r²SCAN+rVV10": [-0.28, 1.01, 4.2, 5.8, 7.0], "optB88-vdW": [-0.16, 1.0, 4.4, 5.9, 7.1], "RPBE": [-0.32, 1.06, 3.7, 5.4, 6.6], "bonds_at_the_saddle": "C–H 1.71 Å", "log10_prefactor": 14.7}, {"step": "CCCHCHCC* → CCCHCCC* + H*", "times": "2", "rev-vdW-DF2": [0.08, 1.0, 3.7, 5.3, 6.5], "r²SCAN+rVV10": [0.0, 1.02, 3.5, 5.2, 6.3], "optB88-vdW": [0.1, 1.1, 2.7, 4.5, 5.7], "RPBE": [0.23, 1.23, 1.3, 3.4, 4.8], "bonds_at_the_saddle": "C–H 1.52 Å", "log10_prefactor": 14.2}, {"step": "CCCHCCC* → CHCCC* + C2*", "times": "2", "rev-vdW-DF2": [-0.64, 0.66, 7.1, 8.1, 8.9], "r²SCAN+rVV10": [-0.7, 0.68, 6.9, 8.0, 8.8], "optB88-vdW": [-0.49, 0.84, 5.2, 6.6, 7.6], "RPBE": [-0.47, 0.85, 5.1, 6.5, 7.5], "bonds_at_the_saddle": "C–C 1.93 Å", "log10_prefactor": 14.0}, {"step": "CHCCC* → CHC* + C2*", "times": "2", "rev-vdW-DF2": [-0.75, 0.38, 9.3, 10.0, 10.5], "r²SCAN+rVV10": [-0.92, 0.38, 9.3, 10.0, 10.5], "optB88-vdW": [-0.83, 0.37, 9.4, 10.1, 10.5], "RPBE": [-0.84, 0.39, 9.2, 9.9, 10.4], "bonds_at_the_saddle": "C–C 1.95 Å", "log10_prefactor": 13.3}, {"step": "CHC* → C2* + H*", "times": "2", "rev-vdW-DF2": [-0.21, 0.73, 6.6, 7.7, 8.6], "r²SCAN+rVV10": [-0.31, 0.73, 6.5, 7.7, 8.5], "optB88-vdW": [-0.24, 0.76, 6.2, 7.4, 8.3], "RPBE": [-0.24, 0.77, 6.1, 7.3, 8.2], "bonds_at_the_saddle": "C–H 1.43 Å", "log10_prefactor": 14.1}, {"step": "2 H* → H2*", "times": "10", "values": "as above"}, {"step": "H2* → H2(g)", "times": "10", "values": "as above"}, {"step": "Mo* → Mo(s)", "values": "as above"}]}, "by_thermodynamics": {"about": "Each reactant's most favourable overall reaction by itself or with the film, whatever its rate, among the calculated solids and this network's gases, by rev-vdW-DF2's free energy at 300 °C.", "Mo(PhEt)2": {"reaction": "31 Mo(s) + Mo(PhEt)2(g) → 16 Mo2C(s) + 10 H2(g)", "electronic energy, and free energy at 200, 300 and 400 °C with each gas at 1 bar, in eV": {"rev-vdW-DF2": [-8.81, -16.41, -17.45, -18.54], "r²SCAN+rVV10": [-7.02, -14.62, -15.66, -16.75], "optB88-vdW": [-8.04, -15.63, -16.67, -17.76], "RPBE": [-4.61, -12.21, -13.25, -14.34]}, "agreement": "The functionals agree on the sign at 300 °C, where they differ by up to 4.20 eV, or 27% of its mean size."}, "CH3OH": {"reaction": "5/2 Mo(s) + CH3OH(g) → Mo2C(s) + 1/2 MoO2(s) + 2 H2(g)", "electronic energy, and free energy at 200, 300 and 400 °C with each gas at 1 bar, in eV": {"rev-vdW-DF2": [-1.41, -2.13, -2.19, -2.26], "r²SCAN+rVV10": [-1.32, -2.03, -2.09, -2.16], "optB88-vdW": [-1.53, -2.25, -2.31, -2.38], "RPBE": [-0.63, -1.35, -1.41, -1.48]}, "agreement": "The functionals agree on the sign at 300 °C, where they differ by up to 0.90 eV, or 45% of its mean size."}}, "decomposition_in_the_gas": {"method": "Single points in Gaussian bases in our DFT code, on PBE0-D3(BJ) structures, for the single steps that a search with the learned potential OrbMol-v2 found likeliest. Saddles have transition-state theory's rates, and bonds that break without one a ceiling, from rejoining at every collision. The rates are for 10 Pa of the vapour in 100 Pa of N2, and are forward ones alone, so less is lost where the products rejoin. Surfaces, chains and routes of several steps aren't counted, and can be far faster. Against 5 measured rates of silanes' and aluminium alkyls' eliminations at high pressure, the rates were off by a mean factor of 18.1 in ωB97M-V, 19.8 in PBE0-D3(BJ) and 86.0 in r²SCAN-D4. As free-energy barriers, in ωB97M-V, 8 differences between them of over 0.2 eV (0.68 on average) were 29% off, and 100% had the right sign. So ωB97M-V missed our pass mark (tenfold, with differences under 50% off and 85% right in sign). No transition metal's rate was checked, nor the slowing at low pressure. These rates aren't in the simulation.", "Mo(PhEt)2": {"fastest_at_400_°C": "Mo(PhEt)2 → Mo(cyclo[C(CH2)CHCHCHCHCH])(PhEt) + CH3", "log10 of a ceiling on the calculated channels' forward rate per second at 200, 300 and 400 °C": {"ωB97M-V": [-14.9, -8.8, -4.5], "PBE0-D3(BJ)": [-14.3, -8.4, -4.2], "r²SCAN-D4": [-11.4, -6.0, -2.1], "ωB97M(2)": [-17.5, -11.0, -6.4]}}, "CH3OH": {"fastest_at_400_°C": "CH3OH → CH3 + OH", "log10 of a ceiling on the calculated channels' forward rate per second at 200, 300 and 400 °C": {"ωB97M-V": [-27.2, -20.1, -15.0], "PBE0-D3(BJ)": [-26.3, -19.3, -14.4], "r²SCAN-D4": [-24.5, -17.9, -13.2], "ωB97M(2)": [-27.5, -20.3, -15.2], "CCSD(T)": [-26.8, -19.7, -14.8]}}}}, "simulated_growth": {"about": "Simulated every 25 °C. Growth is the metal's atoms a nm² in the last cycle, and counts from 0.15. It's unlimited, as in chemical vapour deposition, if it's over 30 or if a dose of the precursor by itself still deposits over a quarter as much after 200 to 1,900 s of it, on the shared steps, which lack any traps or routes that this cycle's add. That deposit may then still be changing, by tenfold or more. What one reactant deposits otherwise is named at about that share, and etching is a net loss of the metal. Such rates assume an endless supply of gas. Self-limited growth needn't be saturated, since the cycle may clear the residues that stop a reactant by itself. A window is where growth is self-limited, the metal's share of the deposit is within 9 at.% of the film's, the precursor doesn't go on depositing with its residues, and no foreign solid is named. One is named only if it's favoured at the end of every dose (in unlimited growth, of the precursor's), among the elements and the incomplete set of compounds, nearly all binary, that were calculated. The face also has to hold over one atom a nm² of each of its foreign elements, even if only in whole ligands, so a solid may be favoured within a window too. Of several, the one that gains most for each of its atoms is named, though another may be more stable. All four functionals put every checked deposition from a halide, a carbonyl or RuO4 too far uphill, by about half of its enthalpy's mean size, so a lack of growth, or etching, may be false even where they agree.", "doubt": "In the model all sites are alike, and each fragment and top has the best place that was found, so on this face every site can act as the step's edge, and the terraces have no paths of their own. As the precursor lands, a ligand already lets go of much of its hold on the metal, so its binding includes that, and its first barriers aren't those of the whole molecule. Whether a search finds such a form is partly chance, and can make similar precursors' binding differ by over 2 eV. The precursor's carbon has no sink in the model's main runs, so any that stays shuts the face, and limits the growth by assumption. A lack of deposition by the precursor alone, or a window's upper end, is therefore no sign that it's stable. Only bare C atoms and chains become graphite, so any other fragments can jam the face, and delay that by over 100 K. Near or below the simulated amounts of C*, DFT's layers rebuild the face or react, so their saturation is unsure, and a real face may go on reacting.", "rev-vdW-DF2": {"°C": [100, 150, 200, 250, 300, 350, 400], "Mo in a cycle": [0, 0, 0, 0, 0, 0, 0], "Mo from the precursor alone, with no sink for its carbon": [0, 0, 0, 0, 0, 0], "Mo from the precursor alone, if its residues can form solids, and its carbon graphite, with no barrier": [0, 0, 120000, 120000], "C left in broken ligands by its first dose": [16, 12], "at_400_°C_where_the_cycles_give_no_growth": {"left_on_each_nm2": {"O*": 5.6, "C2*": 3.8, "C*": 0.18}}}, "r²SCAN+rVV10": {"outcomes": {"50 to 625 °C": "no growth of Mo, with solid C favoured"}, "°C": [100, 150, 200, 250, 300, 350, 400], "Mo in a cycle": [0, 0, 0, 0, 0, 0, 0], "Mo from the precursor alone, with no sink for its carbon": [0, 0, 0.0057, 0, 0, 0, 0], "Mo from the precursor alone, if its residues can form solids, and its carbon graphite, with no barrier": [0, 0]}, "optB88-vdW": {"outcomes": {"50 to 350 °C": "no growth of Mo, with solid C favoured", "375 to 550 °C": "no growth of Mo, with solid C favoured; the precursor by itself deposits more if its residues can form Mo2C", "575 °C": "no growth of Mo, with solid MoC favoured; the precursor by itself deposits more if its residues can form Mo2C", "600 °C": "self-limited growth, with solid MoC favoured; the precursor by itself deposits more if its residues can form MoC"}, "°C": [100, 150, 200, 250, 300, 350, 400], "Mo in a cycle": [0, 0, 0, 0, 0, 0, 0], "Mo from the precursor alone, with no sink for its carbon": [0, 0.0067, 0, 0, 0, 0, 0], "the same if its residues can form solids": [0, 0.0067, 0, 0, 0, 0], "Mo from the precursor alone, if its residues can form solids, and its carbon graphite, with no barrier": [0, 120000], "C left in broken ligands by its first dose": [17, 16, 12], "at_400_°C_where_the_cycles_give_no_growth": {"left_on_each_nm2": {"O*": 5.5, "C2*": 4.7, "CCCHCCC*": 1.1, "cyclo[C(CC)CCCHCHCH]*": 0.17}}}, "RPBE": {"outcomes": {"50 °C": "no growth of Mo, with solid Mo2C favoured", "75 to 275 °C": "no growth of Mo, with solid C favoured", "300 to 475 °C": "no growth of Mo, with solid C favoured; the precursor by itself deposits more if its residues can form Mo2C", "500 °C": "no growth of Mo, with solid Mo2C favoured; the precursor by itself deposits more if its residues can form Mo2C", "525 to 650 °C": "unlimited growth, with solid Mo2C favoured; the precursor by itself deposits more if its residues can form Mo2C"}, "°C": [100, 150, 200, 250, 300, 350, 400], "Mo in a cycle": [0, 0, 0, 0, 0, 0, 0], "Mo from the precursor alone, with no sink for its carbon": [0, 0, 0, 0, 0, 0, 0], "the same if its residues can form solids": [0, 0, 0, 0, 34000, 68000, 120000], "Mo from the precursor alone, if its residues can form solids, and its carbon graphite, with no barrier": [0, 150000, 140000, 130000, 120000, 0, 120000], "still_changing_in_the_last_cycle": "525 °C", "C left in broken ligands by its first dose": [15, 15], "at_400_°C_where_the_cycles_give_no_growth": {"left_on_each_nm2": {"C2*": 4.1, "C*": 2.6, "O*": 0.1}}}}, "one_simulated_cycle": {"about": "Only the largest amounts are given.", "doses": [{"dose": "Mo(PhEt)2", "gases_given_off_less_taken_up": {"H2(g)": 1.2, "cyclo[C(CHCH2)CHCHCHCHCH](g)": 1.2, "PhEt(g)": 0.44}, "left_after_its_purge": {"C*": 6.4, "C2*": 1.6, "Mo*": 0.061}}, {"dose": "CH3OH", "gases_given_off_less_taken_up": {"H2(g)": 110, "CH3OH(g)": -58, "CO(g)": 52, "HCHO(g)": 5.6, "CH3(g)": 0.04}, "left_after_its_purge": {"C*": 5.8, "O*": 2.0, "C2*": 2.0, "Mo*": 0.061}}]}, "simulated_window_up_to_400_°C": {"rev-vdW-DF2": "none", "r²SCAN+rVV10": "none", "optB88-vdW": "none", "RPBE": "none", "agreement": "No functional has one.", "rev-vdW-DF2, if every adsorbate crowds every other": "none"}}